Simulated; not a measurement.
{"formula": "In2TeS2", "space_group": "I4_1md", "property": "quasiparticle band gap", "method": {"name": "G₀W₀ from r²SCAN, without phonons or spin–orbit coupling, but for the values that name the coupling", "program": "dft", "known_error": "In our tests on 16 semiconductors with heavy atoms, none an oxide, G₀W₀ from r²SCAN missed the measured band gap by 0.2 eV on average without spin–orbit coupling, and by 0.13 with it."}, "notes": ["For the gap with spin–orbit coupling, each band edge is moved as the coupling moves it in r²SCAN.", "Excitons absorb light below this gap: by some tens of meV in a covalent semiconductor, by up to several tenths of an eV in an oxide, and by 1 to 4 eV where molecular ions or separate groups, such as NO₂⁻ or VO₄³⁻, hold them.", "The DFT code gives the quasiparticle levels, and our own scripts extrapolate them in plane waves and k-points and interpolate them onto a denser mesh of k-points.", "Coordinates of k are in the reciprocal axes of the conventional cell."], "caution": "Some of these results are doubtful; see the notes after them.", "structure": {"cell": {"a": 7.53, "c": 10.926}, "sites": [["In", "8b", 0, 0.2286, 0], ["Te", "4a", 0, 0, 0.5843], ["S", "8b", 0, 0.2555, 0.2255]], "relaxed_in": "r²SCAN+rVV10", "starting_structure": "a calculated one, made by putting other elements into a structure from the Materials Project or the Crystallography Open Database and relaxing it with the learned potential PET-OMat"}, "values": {"band_gap_eV": 2.99, "gap_type": "direct, or nearly so", "valence_top_at": "Γ", "conduction_bottom_at": "Γ", "least_direct_gap_eV": 2.99, "numerical_error_eV": 0.06, "quasiparticle_weight_at_valence_top": 0.76, "quasiparticle_weight_at_conduction_bottom": 0.8, "gap_between_the_same_states_in_r²SCAN_eV": 2.07, "gap_between_the_same_states_with_bare_exchange_eV": 8.1, "band_gap_with_spin_orbit_eV": 2.88, "least_direct_gap_with_spin_orbit_eV": 2.88}, "ground_state": {"method": "r²SCAN+rVV10", "program": "dft", "energy_above_hull_meV_per_atom": 35, "band_gap_eV": 2.01, "band_gap_with_spin_orbit_eV": 1.92, "magnetic_order": "none"}, "notes_on_the_results": {"notes": ["G₀W₀ starts from r²SCAN without rVV10, whose gap on this structure is 2.05 eV.", "Other k-points, in another valley or along a flat band, lie so near an edge in energy that whether the gap is direct is too close to tell. Taken at face value, the valence band is about as high at a point near k = (0.36, 0.3, 0) as at Γ.", "In r²SCAN+rVV10 the valence-band top is at a point near k = (0.36, 0.3, 0), where G₀W₀'s band is too near its own top to tell which is higher.", "On 16 k-points, with the screening and the empty bands cut off at 100 eV, G₀W₀'s gap is an unconverged 2.91 eV. Extrapolating the mesh, from 8 and 16 points, changes that by +0.04 eV. Extrapolating the basis, by runs with harder PAW files and cutoffs of up to 260 eV on a coarser mesh, and by a remainder that is fitted to higher cutoffs in small cells, changes it by +0.04 eV. The numerical error is about ±0.06 eV, mostly from the basis."]}, "run_times": {"this_property": ["G₀W₀@r²SCAN quasiparticle energies with their ground state, 5 runs (10 atoms): from 11 s (1 k-point, 757 bands, 100 eV screening cutoff) to 56 s (16 k-points, 757 bands, 100 eV screening cutoff) on 4 vCPUs (AMD EPYC), summing to 2.3 min.", "G₀W₀@r²SCAN quasiparticle energies with their ground state (10 atoms, 1 k-point, 3,019 bands, 260 eV screening cutoff): 28 s on 16 vCPUs (AMD EPYC).", "r²SCAN+rVV10 single point with band energies, 2 runs (10 atoms, 3×3×3 k-mesh, bands at 2 k-points): 8 to 9 s each on 4 vCPUs (AMD EPYC).", "r²SCAN single point, 2 runs (10 atoms): 8 s (3×3×3 k-mesh) and 13 s (5×5×5 k-mesh) on 4 vCPUs (AMD EPYC).", "r²SCAN single point with band energies, 4 runs (10 atoms, 3×3×3 k-mesh): from 10 s (bands at 2 k-points) to 22 s (bands at 42 k-points) on 4 vCPUs (AMD EPYC), summing to 57 s.", "r²SCAN+SOC single point with band energies (10 atoms, 3×3×3 k-mesh, with a search for the band edges over many further k-points): 15 s on 16 vCPUs (AMD EPYC).", "Together these used 27 vCPU-minutes."]}}